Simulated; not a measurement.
{"formula": "SmS", "space_group": "Fm-3m", "property": "relaxed structure and ground state", "method": {"name": "r²SCAN0", "program": "dft", "in_general": "The crystal is relaxed with density functional theory in a plane-wave PAW code, using r²SCAN0, a hybrid of r²SCAN with a quarter of exact exchange, with spin. DFT starts from a learned potential's guess (PET-MAD or PET-OMat) where that lies near the starting structure, and from the starting structure too where the guess goes far. A few collinear magnetic orders are tried wherever a moment survives, and the relaxation keeps the starting symmetry unless such an order lowers it. All this is at 0 K, for perfectly ordered crystals, without zero-point energy, spin–orbit coupling, a Hubbard U or long-range dispersion forces. Here r²SCAN relaxes each crystal first and searches its magnetic orders. r²SCAN0 then relaxes it again on a coarser k-mesh, and its energy is corrected to the usual mesh by the change that r²SCAN shows between the two. In HSE06, where we tested it, that leaves an error of about 2 meV per atom in an insulator, and up to 20 in a metal. Where both functionals give a crystal no moments and a gap of over 0.15 eV, and r²SCAN shows that the coarser mesh displaces its structure, that is corrected in the same way.", "caveats": ["The formation energy may be measured from another state of elemental Sm than the real one, which is trivalent (Temmerman et al., arXiv:cond-mat/0610263). With 4f in the valence, our tests mostly made that metal partly or wholly divalent.", "Sm's 4f electrons are in the valence, without spin–orbit coupling or multiplets, so its moment is a spin moment alone. The real Sm²⁺ ion has no moment in its ground state, since its orbital moment cancels its spin. So the magnetic order here isn't real, though in our tests with r²SCAN+U it moved the gap by 0.5 eV.", "Its ground states have the 4f electrons of Sm in the valence, without multiplets, so a moment is a spin moment alone. The real Sm²⁺ ion has no moment in its ground state, since its orbital moment cancels its spin. So the magnetic order here isn't real, though in our tests with r²SCAN+U it moved the gap by 0.5 eV."]}, "notes": ["Sm's 4f electrons are in the valence, without spin–orbit coupling or multiplets, so its moment is a spin moment alone. The real Sm²⁺ ion has no moment in its ground state, since its orbital moment cancels its spin. So the magnetic order here isn't real, though in our tests with r²SCAN+U it moved the gap by 0.5 eV.", "The formation energy may be measured from another state of elemental Sm than the real one, which is trivalent (Temmerman et al., arXiv:cond-mat/0610263). With 4f in the valence, our tests mostly made that metal partly or wholly divalent."], "caution": "Some of these results are doubtful; see the notes after them.", "structure": {"cell": {"a": 5.998}, "sites": [["Sm", "4a", 0, 0, 0], ["S", "4b", 0.5, 0.5, 0.5]], "relaxed_in": "r²SCAN0", "starting_structure": "a measured one from the Crystallography Open Database", "before_relaxation": {"space_group": "Fm-3m", "cell": {"a": 5.97}, "sites": [["Sm", "4a", 0, 0, 0], ["S", "4b", 0.5, 0.5, 0.5]]}}, "values": {"volume_Å3_per_atom": 26.97, "density_g_per_cm3": 5.62, "formation_energy_eV_per_atom": -2.544, "band_gap_eV": 0.89, "least_direct_gap_eV": 1.04, "magnetic_order": "ferromagnetic", "net_spin_moment_μB_per_formula_unit": 6.0, "largest_atomic_spin_moment_μB": 5.89}, "measured": ["Measured at an unlisted temperature: a = 5.970 Å (Wyckoff, Crystal Structures, volume 1, 1963; COD 9008719). The relaxed volume is 1.4% larger."], "notes_on_the_results": {"notes": ["Relaxed SmS: space group Fm-3m, 2 atoms in the primitive cell, 26.97 Å³ per atom, 5.62 g/cm³", "Neighbours: Sm has 6 S at 3.00 Å [SmS₆ octahedron]. S has 6 Sm at 3.00 Å.", "DFT ends in this structure both from the starting structure and from a learned potential's guess.", "Formation energy: −2.544 eV per atom, from rhombohedral Sm (space group R-3m, ferromagnetic in the lowest state that our search found in r²SCAN0) and orthorhombic S₈ (space group Fddd).", "Magnetism: ferromagnetic, with a net moment of 6.00 μB per formula unit (μ₀M = 1.296 T). The pairs that S bridges at over 140° are Sm–S–Sm at 6.00 Å (180°). The moments within atomic spheres, whose radii are about 0.4 of each atom's shortest bond and so grow with it, are Sm 5.89, S −0.06 μB. r²SCAN searched the magnetic orders from 13 collinear starts, and its best with opposed spins was then relaxed in r²SCAN0 too. In r²SCAN0 that lies 4.9 meV per Sm above parallel spins. r²SCAN ranked the orders without a gap, which changes the couplings, so an order that wasn't tried in r²SCAN0 may lie lower. In r²SCAN itself, the best order with opposed spins lies 37 meV per Sm above parallel spins.", "This state strains the crystal by up to 0.4%, which is averaged out in the structure above.", "r²SCAN0 began from r²SCAN's result, and ran on a coarser k-mesh. r²SCAN makes this crystal a metal, unlike r²SCAN0, so it can't correct the energy for that mesh, which may leave it off by a few meV per atom.", "r²SCAN had relaxed the crystal to 24.93 Å³ per atom.", "Band gap (r²SCAN0): 0.89 eV, indirect, from Γ to X. Both edges belong to the majority spin. The least direct gap within one spin is 1.04 eV, at X. On this structure r²SCAN has no gap."]}, "run_times": {"this_calculation": ["The learned potential PET-OMat, first guess at the structure, which DFT may not use (2 atoms): 8 s on 4 vCPUs (AMD EPYC).", "r²SCAN single point, 20 runs (spin-polarised): from 3 s (2 atoms, 6×6×6 k-mesh) to 96 s (8 atoms, 432 k-points, light settings) on 4 vCPUs, summing to 7.8 min.", "r²SCAN single point (4 atoms, 2,048 k-points, spin-polarised): 31 s on 16 vCPUs (Intel Xeon).", "r²SCAN relaxation, 3 runs (2 atoms, spin-polarised): from 16 s (9×9×9 k-mesh, 4 steps) to 1.7 min (13×13×13 k-mesh, 7 steps) on 4 vCPUs (Intel Xeon), summing to 3.2 min.", "r²SCAN relaxation (4 atoms, 2,048 k-points, spin-polarised, 4 steps): 76 s on 16 vCPUs (Intel Xeon).", "r²SCAN+U single point, 12 runs (spin-polarised): from 3 s (2 atoms, 5×5×5 k-mesh, light settings) to 94 s (4 atoms, 2,048 k-points) on 4 vCPUs (Intel Xeon), summing to 6.5 min.", "r²SCAN+U single point (8 atoms, 1,024 k-points, spin-polarised): 77 s on 16 vCPUs (Intel Xeon).", "r²SCAN+U search for the lowest filling of the orbitals, 2 runs (2 atoms, 4×4×4 k-mesh, spin-polarised, light settings): 6 to 10 s each on 4 vCPUs (Intel Xeon).", "r²SCAN0 single point, 6 runs (spin-polarised): from 30 s (2 atoms, 7×7×7 k-mesh) to 16 min (4 atoms, 500 k-points) on 16 vCPUs, summing to 38 min.", "PBEsol+U single point, 10 runs (spin-polarised): from 3 s (2 atoms, 4×4×4 k-mesh) to 17 s (2 atoms, 50 k-points) on 4 vCPUs, summing to 85 s.", "PBEsol+U search for the lowest filling of the orbitals, 3 runs (spin-polarised, light settings): from 12 s (2 atoms, 4×4×4 k-mesh) to 55 s (4 atoms, 36 k-points) on 4 vCPUs, summing to 86 s.", "r²SCAN0 relaxation, 2 runs (spin-polarised, 5 steps): 4.7 min (2 atoms, 10×10×10 k-mesh) and 8.6 min (4 atoms, 500 k-points) on 16 vCPUs (AMD EPYC).", "r²SCAN single point with band energies (2 atoms, 16×16×16 k-mesh, bands at 417 k-points, spin-polarised): 81 s on 4 vCPUs (AMD EPYC).", "r²SCAN0 single point with band energies, 2 runs (2 atoms, 7×7×7 k-mesh, bands at 1 k-point, spin-polarised): 24 to 42 s each on 16 vCPUs (AMD EPYC).", "Together these used 16 vCPU-hours."]}}